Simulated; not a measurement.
{"formula": "Sr3SnO", "space_group": "Pm-3m", "property": "Raman spectrum", "method": {"name": "harmonic modes at Γ, from force constants by displacements in r²SCAN+rVV10", "program": "The DFT code, with our own scripts for the modes and their symmetries", "known_error": "In our tests on 8 metals, half of 23 measured Raman lines were met within 2.1%, but three were 13 to 15% off."}, "notes": ["The k-points can move a metal's low modes far: in our tests a denser mesh raised one by half in one metal, and made a large imaginary one real in another.", "The values leave out spin–orbit coupling."], "caution": "The crystal's structure or ground state is in some doubt; see the notes after the results.", "values": {"lines_allowed_by_symmetry": 0, "strongest_line_cm-1": null, "strongest_line_percent_of_area": null, "strongest_line_efficiency_1e-9_per_cm_per_sr": 0, "total_efficiency_1e-9_per_cm_per_sr": 0, "lines": [], "optical_modes_by_where_symmetry_allows_them": {"infrared": "3T1u", "neither Raman nor infrared": "T2u"}}, "structure": {"cell": {"a": 5.122}, "sites": [["Sr", "3c", 0, 0.5, 0.5], ["Sn", "1a", 0, 0, 0], ["O", "1b", 0.5, 0.5, 0.5]], "relaxed_in": "r²SCAN+rVV10", "starting_structure": "a calculated one from the Materials Project"}, "ground_state": {"method": "r²SCAN+rVV10", "program": "dft", "energy_above_hull_meV_per_atom": 0, "magnetic_order": "none"}, "notes_on_the_results": {"notes": ["There is no first-order Raman line. Weaker scattering by pairs of phonons isn't calculated.", "A separate calculation of its harmonic spectrum, by frozen waves, found no imaginary mode at its own wavevectors.", "The remaining notes are on the crystal's structure and ground state.", "The ground state's bands, in r²SCAN+rVV10, touch or overlap only slightly, and that functional can close a real gap."]}, "run_times": {"this_property": ["r²SCAN+rVV10 finite-difference Γ-point phonons with their ground state (5 atoms, 686 k-points): 22 s on 16 vCPUs (AMD EPYC)."]}}